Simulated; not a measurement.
{"formula": "NaTl2WF6", "space_group": "C2/m", "property": "orbital make-up of the electronic states", "method": {"name": "r²SCAN+U (U = 3 eV on W), with Löwdin's projections of the states", "program": "our DFT code", "known_error": "In our tests on eleven compounds of Cr to Ni, VASP's U, which acts on other orbitals than our DFT code's, gave the d states 1 to 9 points more of the valence edge, in one made the lowest empty state another band's, and moved the d states' centre up by up to 0.4 eV and the anion's p down by up to 0.6 in the five where those were compared, while another choice of orbitals often changes a share by 10 to 60% of itself."}, "notes": ["Our DFT code projects the states on free atoms' orbitals, made orthogonal by Löwdin's method, and our own script averages over energy, so counts and shares are approximate.", "A shell's centre is the mean energy of the middle 80% of its filled states, over all its element's atoms, and its marks are the means around their 10% and 90% points. Its count includes its share of the bonds, so a formally empty shell has one too.", "What a shell has below the lowest energy that is counted, as in the 2s bands of N, O and F, is left out, so its count can be short.", "Energies are from the valence-band top, and states are counted down to −12 eV, or −17 for Tl 6s. A shell may have gaps between its marks, so its centre is a mean and needn't be a level. Weight in a distant band can pull a mark far out, and the centre too.", "The U lowers the filled states of the shell that it acts on and raises the empty ones, so these figures depend on its size.", "The shares of the highest filled and the lowest empty state are means over any states that are degenerate with them. Those within 0.3 eV can differ, since a flatter band nearby can outweigh that state.", "The rest of the states lies in shells that aren't named, such as most elements' outer s, or in no orbital, as between the atoms. Most metals' empty p shells aren't projected on, so their neighbours' counts and shares take in part of that weight.", "These states are calculated without spin–orbit coupling, which would split Tl 6p and W 5d.", "The remaining notes are on the crystal's structure and ground state.", "The gap in r²SCAN+U may be too narrow, but a U on Mo or W can also open a gap in a crystal that is really a metal.", "The magnetic orders were compared without spin–orbit coupling, which is strong on W, and can change which is lowest.", "r²SCAN+U can choose the wrong magnetic order, or give one to a crystal that really has none."], "caution": "The crystal's structure or ground state is in some doubt; see the notes after the results.", "values": {"filled_shells": {"Tl 6s": {"electrons_per_atom": 1.9, "centre_eV": -4.19, "lower_mark_eV": -6.6, "upper_mark_eV": -2.8}, "Tl 6p": {"electrons_per_atom": 0.4, "centre_eV": -5.23, "lower_mark_eV": -6.4, "upper_mark_eV": -3.4}, "W 5d": {"electrons_per_atom": 3.8, "centre_eV": -2.5, "lower_mark_eV": -6.5, "upper_mark_eV": 0.0}, "F 2p": {"electrons_per_atom": 5.6, "centre_eV": -4.97, "lower_mark_eV": -6.3, "upper_mark_eV": -3.8}}, "shares_within_0.3_eV_of_the_valence_band_top_percent": {"W 5d": 72, "F 2p": 26, "Tl 6p": 1, "the rest": 1}, "shares_within_0.3_eV_of_the_conduction_band_bottom_percent": {"Tl 6p": 78, "F 2p": 3, "W 5d": 3, "Tl 6s": 1, "the rest": 15}, "shares_of_the_highest_filled_state_percent": {"W 5d": 70, "F 2p": 29, "the rest": 1}, "shares_of_the_lowest_empty_state_percent": {"Tl 6p": 78, "W 5d": 3, "F 2p": 2, "the rest": 16}, "other_spins_edge_below_the_valence_band_top_eV": 2.57, "other_spins_edge_above_the_conduction_band_bottom_eV": 0.15, "top_and_bottom_have_opposite_spins": false}, "structure": {"cell": {"a": 10.566, "b": 6.09, "c": 6.115, "beta": 125.29}, "sites": [["Na", "2a", 0, 0, 0], ["Tl", "4i", 0.251, 0, 0.7516], ["W", "2d", 0, 0.5, 0.5], ["F", "4i", 0.2597, 0, 0.2765], ["F", "8j", 0.0093, 0.261, 0.7508]], "relaxed_in": "r²SCAN+U (U = 3 eV on W)", "starting_structure": "a calculated one from the Alexandria database"}, "ground_state": {"method": "r²SCAN+U", "program": "our DFT code", "energy_above_hull_meV_per_atom": 0, "magnetic_order": "ferromagnetic", "kind_of_order_is_decided_in_this_method": false}, "notes_on_the_results": {"notes": ["The remaining notes are on the crystal's structure and ground state.", "The crystal's relaxation began in space group P2_1/c with 20 atoms in the primitive cell, and ended within 0.03 Å of the higher symmetry of space group C2/m.", "The lowest calculated mixture of competing phases rests on the fitted energy of W, with which that metal's compounds are usually off by 0.1 eV for each of its atoms, and seldom by over 0.3. Alloys and other metal-rich compounds of W are left out in r²SCAN+U, and one of them might lower the mixture.", "The magnetic order is undecided, since the lowest states are too close to rank with confidence."]}, "run_times": {"this_property": ["Our DFT code, r²SCAN+U single point with density of states (20 atoms, 48 k-points, 567-point k-mesh for the density of states, spin-polarised): 2.3 min on 16 vCPUs (Intel Xeon)."]}}